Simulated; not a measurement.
{"formula": "As2O3", "space_group": "P2_1/c", "property": "the gap and the moments in a hybrid functional", "method": {"name": "a hybrid functional, starting from the crystal as relaxed in r²SCAN+rVV10", "program": "dft", "settings": {"hybrid": "r2SCAN0"}, "run_in": "r²SCAN0", "as_run": ["The DFT code calculated the crystal as relaxed in r²SCAN+rVV10, with no atom moved, in r²SCAN0, which has 25% exact exchange at every range, with the rest of exchange and correlation from r²SCAN."], "in_general": "Bands and any moments are made self-consistent in the hybrid from the ground state's magnetic order, with atoms held and without spin–orbit coupling. The less a crystal screens, the more exact exchange it needs. In our tests against 125 nonmagnetic solids' measured gaps, HSE06 was mostly nearer where PBE0 gave under 5 eV, which averaged 0.5 too wide. PBE0 was nearer above. Beyond 6.5 eV both fell short. The DFT code gives the levels and the moments, and our own scripts find the band edges among them."}, "notes": ["The DFT code calculated the crystal as relaxed in r²SCAN+rVV10, with no atom moved, in r²SCAN0, which has 25% exact exchange at every range, with the rest of exchange and correlation from r²SCAN."], "values": {"band_gap_by_r²SCAN0_in_eV": 6.01}, "structure": {"cell": {"a": 4.525, "b": 12.846, "c": 6.68, "beta": 127.92}, "sites": [["As", "4e", 0.1551, 0.1481, 0.1493], ["As", "4e", 0.2852, 0.099, 0.7412], ["O", "4e", -0.0005, 0.5998, 0.6564], ["O", "4e", 0.1408, 0.2177, 0.5678], ["O", "4e", 0.313, 0.6399, 0.4491]], "relaxed_in": "r²SCAN+rVV10", "starting_structure": "a measured one from the Crystallography Open Database"}, "notes_on_the_results": {"notes": ["Band gap (r²SCAN0): 6.01 eV, indirect, from a point near k = (0.08, 0, 0.09) to a point near k = (0.37, 0, −0.62). The least direct gap is 6.22 eV, at a point near k = (0.37, 0, −0.62). r²SCAN+rVV10's own gap is 4.20 eV, and its least direct gap is 4.36 eV. Here k is in the reciprocal axes of the conventional cell."]}, "run_times": {"this_calculation": ["r²SCAN0 single point with band energies (20 atoms, 16 k-points, bands at 9 k-points): 2.1 min on 16 vCPUs (AMD EPYC)."]}}